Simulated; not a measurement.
{"formula": "Zr6CN2", "space_group": "P-31m", "property": "Bader charges", "method": {"name": "r²SCAN, with Bader's analysis of the density", "program": "our DFT code", "known_error": "In our tests on over 100 crystals, our DFT code's and VASP's mean charges of an element differed by 0.01 e in the median, and by about 0.3 e at most, in perchlorates, where our DFT code's match a calculation with all the electrons."}, "notes": ["A Bader charge is not an oxidation state: in a salt it's usually smaller, and in an alloy it also counts how the atoms share the space.", "Our own script averages the atoms' charges, and gives any maximum of the density on a bond between two like atoms of a non-metal or metalloid to those atoms.", "Electrons between the atoms, as in an electride, count as an atom's unless the density has a maximum there."], "caution": "The crystal's structure or ground state is in some doubt; see the notes after the results.", "structure": {"cell": {"a": 5.704, "c": 5.323}, "sites": [["Zr", "6k", 0.3351, 0, 0.2391], ["C", "1a", 0, 0, 0], ["N", "2c", "1/3", "2/3", 0]], "relaxed_in": "r²SCAN", "starting_structure": "a calculated one from the Alexandria database"}, "values": {"mean_charges_e": {"Zr": 1.02, "C": -2.23, "N": -1.94}, "mean_basin_volumes_Å3": {"Zr": 18.4, "C": 14.6, "N": 12.6}}, "ground_state": {"method": "r²SCAN", "program": "our DFT code", "energy_above_hull_meV_per_atom": 41, "magnetic_order": "ferromagnetic", "kind_of_order_is_decided_in_this_method": false}, "notes_on_the_results": {"notes": ["The remaining notes are on the crystal's structure and ground state.", "The magnetic order is undecided, since a rougher run with opposed spins, which are slight within the atomic spheres, ended near or below parallel spins and wasn't followed up. DFT often gives a metal weak moments that the real one lacks, so this one's may not be real."]}, "run_times": {"this_property": ["Our DFT code, r²SCAN single point with Bader charges (9 atoms, 768 k-points, spin-polarised): 19 s on 16 vCPUs (AMD EPYC)."]}}